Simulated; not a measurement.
{"formula": "LiAg5Br8", "space_group": "I-4", "property": "Bader charges", "method": {"name": "r²SCAN+rVV10, with Bader's analysis of the density", "program": "our DFT code", "known_error": "In our tests on over 100 crystals, our DFT code's and VASP's mean charges of an element differed by 0.01 e in the median, and by about 0.3 e at most, in perchlorates, where our DFT code's match a calculation with all the electrons."}, "notes": ["Sites are numbered by element in the order of the structure's list, and are given only where an element's atoms differ by 0.05 e or more.", "A Bader charge is not an oxidation state: in a salt it's usually smaller, and in an alloy it also counts how the atoms share the space.", "Our own script averages the atoms' charges, and gives any maximum of the density on a bond between two like atoms of a non-metal or metalloid to those atoms.", "Electrons between the atoms, as in an electride, count as an atom's unless the density has a maximum there."], "caution": "The crystal's structure or ground state is in some doubt; see the notes after the results.", "structure": {"cell": {"a": 9.167, "c": 8.322}, "sites": [["Li", "2a", 0, 0, 0], ["Ag", "2c", 0, 0.5, 0.25], ["Ag", "8g", 0.2268, 0.2501, 0.6301], ["Br", "8g", 0.042, 0.2271, 0.365], ["Br", "8g", 0.0403, 0.2628, 0.8952]], "relaxed_in": "r²SCAN+rVV10", "starting_structure": "a calculated one from the Alexandria database"}, "values": {"mean_charges_e": {"Li": 0.91, "Ag": 0.59, "Br": -0.48}, "charges_of_unlike_sites_e": {"Ag1": 0.53, "Ag2": 0.6, "Br1": -0.43, "Br2": -0.53}, "mean_basin_volumes_Å3": {"Li": 4.0, "Ag": 18.9, "Br": 31.4}}, "ground_state": {"method": "r²SCAN+rVV10", "program": "our DFT code", "energy_above_hull_meV_per_atom": 22, "magnetic_order": "none"}, "notes_on_the_results": {"notes": ["The remaining notes are on the crystal's structure and ground state.", "The ground state's Fermi level lies about 0.3 eV below a gap of about 2.1 eV, with 2 holes between them for every 14 atoms.", "By the formula's charges, there are holes on its Ag or its anions, which r²SCAN+rVV10 may spread too far. So the real crystal may have moments or a gap, as most other salts with such holes do in our calculations."]}, "run_times": {"this_property": ["Our DFT code, r²SCAN+rVV10 single point with Bader charges (14 atoms, 256 k-points): 25 s on 16 vCPUs (Intel Xeon)."]}}